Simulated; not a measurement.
{"formula": "C28H12F2I2N4S12", "space_group": "P-1", "property": "electric field gradients and quadrupole couplings", "method": {"name": "r²SCAN+rVV10", "program": "dft", "known_error": "In our tests on 74 crystals, none a known magnet or with a U, 83 quadrupole couplings lay typically 10% from the measured ones, but small ones can be far off, and in four salts with nearly degenerate d orbitals Fe's Mössbauer splittings were mostly 1.6 to 3 times too large."}, "notes": ["The gradients are for atoms at rest. Vzz is the tensor's principal value of largest size. A coupling is the size of eQVzz/h, for the isotope's tabulated quadrupole moment Q (Stone, IAEA, INDC(NDS)-0833, 2021). A site's number counts its element's sites in the structure's order.", "Spin–orbit coupling is left out, which can move the gradients at and beside I. In our tests it moved some heavy elements' by next to nothing, and Bi's in Bi₂Se₃ by over half.", "The gradients are those of the magnetic state, whose order, uneven filling of the orbitals or slight distortion can give a site a gradient or an asymmetry that the structure's symmetry forbids. Where it makes a site's atoms differ, the largest is given. An NQR line leaves out the hyperfine field of that order, which would split it.", "Our tests had no ²H, and no ¹⁴N in a molecule. Where water or a CH₃, NH₃ or NH₄ group turns, a measured coupling is an average, and can be far smaller.", "The remaining notes are on the crystal's structure and ground state.", "Without a U, r²SCAN+rVV10 can turn an insulating salt or complex with moments into a metal."], "caution": "Some of these results are doubtful; see the notes after them.", "values": {"sites": {"C1": {"Vzz_1e21_V_per_m2": 2.01, "asymmetry": 0.09}, "C2": {"Vzz_1e21_V_per_m2": -2.3, "asymmetry": 0.34}, "C3": {"Vzz_1e21_V_per_m2": 2.17, "asymmetry": 0.23}, "C4": {"Vzz_1e21_V_per_m2": -3.52, "asymmetry": 0.15}, "C5": {"Vzz_1e21_V_per_m2": -3.41, "asymmetry": 0.09}, "C6": {"Vzz_1e21_V_per_m2": 1.62, "asymmetry": 0.21}, "C7": {"Vzz_1e21_V_per_m2": -2.2, "asymmetry": 0.66}, "C8": {"Vzz_1e21_V_per_m2": 2.82, "asymmetry": 0.47}, "C9": {"Vzz_1e21_V_per_m2": 1.74, "asymmetry": 0.62}, "C10": {"Vzz_1e21_V_per_m2": 1.61, "asymmetry": 0.12}, "C11": {"Vzz_1e21_V_per_m2": 1.87, "asymmetry": 0.58}, "C12": {"Vzz_1e21_V_per_m2": 2.08, "asymmetry": 0.49}, "C13": {"Vzz_1e21_V_per_m2": 2.92, "asymmetry": 0.47}, "C14": {"Vzz_1e21_V_per_m2": 4.12, "asymmetry": 0.88}, "H1": {"Vzz_1e21_V_per_m2": 2.72, "asymmetry": 0.09, "isotope": "2H", "quadrupole_coupling_size_MHz": 0.188, "highest_NQR_line_MHz": 0.145}, "H2": {"Vzz_1e21_V_per_m2": 2.66, "asymmetry": 0.04, "isotope": "2H", "quadrupole_coupling_size_MHz": 0.184, "highest_NQR_line_MHz": 0.14}, "H3": {"Vzz_1e21_V_per_m2": 2.77, "asymmetry": 0.03, "isotope": "2H", "quadrupole_coupling_size_MHz": 0.192, "highest_NQR_line_MHz": 0.145}, "H4": {"Vzz_1e21_V_per_m2": 2.68, "asymmetry": 0.09, "isotope": "2H", "quadrupole_coupling_size_MHz": 0.185, "highest_NQR_line_MHz": 0.143}, "H5": {"Vzz_1e21_V_per_m2": 2.71, "asymmetry": 0.04, "isotope": "2H", "quadrupole_coupling_size_MHz": 0.188, "highest_NQR_line_MHz": 0.142}, "H6": {"Vzz_1e21_V_per_m2": 2.6, "asymmetry": 0.04, "isotope": "2H", "quadrupole_coupling_size_MHz": 0.18, "highest_NQR_line_MHz": 0.137}, "N1": {"Vzz_1e21_V_per_m2": -6.4, "asymmetry": 0.53, "isotope": "14N", "quadrupole_coupling_size_MHz": 3.16, "highest_NQR_line_MHz": 2.79}, "N2": {"Vzz_1e21_V_per_m2": -7.34, "asymmetry": 0.5, "isotope": "14N", "quadrupole_coupling_size_MHz": 3.63, "highest_NQR_line_MHz": 3.17}, "S1": {"Vzz_1e21_V_per_m2": -23.6, "asymmetry": 0.82, "isotope": "33S", "quadrupole_coupling_size_MHz": 39.7, "highest_NQR_line_MHz": 21.9}, "S2": {"Vzz_1e21_V_per_m2": -20.0, "asymmetry": 0.98, "isotope": "33S", "quadrupole_coupling_size_MHz": 33.6, "highest_NQR_line_MHz": 19.3}, "S3": {"Vzz_1e21_V_per_m2": 18.8, "asymmetry": 0.89, "isotope": "33S", "quadrupole_coupling_size_MHz": 31.6, "highest_NQR_line_MHz": 17.8}, "S4": {"Vzz_1e21_V_per_m2": 19.8, "asymmetry": 0.94, "isotope": "33S", "quadrupole_coupling_size_MHz": 33.2, "highest_NQR_line_MHz": 18.9}, "S5": {"Vzz_1e21_V_per_m2": 19.7, "asymmetry": 1.0, "isotope": "33S", "quadrupole_coupling_size_MHz": 33.0, "highest_NQR_line_MHz": 19.0}, "S6": {"Vzz_1e21_V_per_m2": -24.1, "asymmetry": 0.77, "isotope": "33S", "quadrupole_coupling_size_MHz": 40.4, "highest_NQR_line_MHz": 22.2}, "I": {"Vzz_1e21_V_per_m2": 129, "asymmetry": 0.04, "Vzz_axis": "towards a neighbouring C", "isotope": "127I", "quadrupole_coupling_size_MHz": 2152, "highest_NQR_line_MHz": 645}, "F": {"Vzz_1e21_V_per_m2": 27.5, "asymmetry": 0.14}}}, "structure": {"cell": {"a": 6.648, "b": 7.556, "c": 17.412, "alpha": 93, "beta": 98.75, "gamma": 103.72}, "sites": [["C", "2i", 0.028, 0.2251, 0.0344], ["C", "2i", 0.034, 0.116, 0.1716], ["C", "2i", 0.0344, 0.7215, 0.0374], ["C", "2i", 0.0355, 0.9889, 0.6184], ["C", "2i", 0.0614, 0.2674, 0.5617], ["C", "2i", 0.0556, 0.6273, 0.1782], ["C", "2i", 0.0676, 0.9028, 0.428], ["C", "2i", 0.1873, 0.5015, 0.3177], ["C", "2i", 0.2353, 0.1538, 0.1608], ["C", "2i", 0.2556, 0.6583, 0.1631], ["C", "2i", 0.2837, 0.952, 0.464], ["C", "2i", 0.3722, 0.8282, 0.5075], ["C", "2i", 0.3979, 0.6332, 0.3175], ["C", "2i", 0.4208, 0.1233, 0.4589], ["H", "2i", 0.0223, 0.9314, 0.7759], ["H", "2i", 0.152, 0.4958, 0.3769], ["H", "2i", 0.1853, 0.3636, 0.2956], ["H", "2i", 0.2785, 0.6942, 0.5157], ["H", "2i", 0.4005, 0.7728, 0.3381], ["H", "2i", 0.4793, 0.4115, 0.6452], ["N", "2i", 0.1338, 0.9082, 0.6574], ["N", "2i", 0.1691, 0.409, 0.5544], ["S", "2i", 0.0343, 0.4317, 0.7359], ["S", "2i", 0.138, 0.3549, 0.8991], ["S", "2i", 0.151, 0.8513, 0.9039], ["S", "2i", 0.2882, 0.2306, 0.0718], ["S", "2i", 0.2954, 0.7256, 0.0712], ["S", "2i", 0.4801, 0.6359, 0.2229], ["I", "2i", 0.4914, 0.135, 0.2421], ["F", "2i", 0.3424, 0.2455, 0.4182]], "relaxed_in": "r²SCAN+rVV10", "starting_structure": "a measured one from the Crystallography Open Database"}, "ground_state": {"method": "r²SCAN+rVV10", "program": "dft", "energy_above_hull_meV_per_atom": 403, "magnetic_order": "ferromagnetic", "kind_of_order_is_decided_in_this_method": false}, "notes_on_the_results": {"notes": ["By Löwdin's projections, I's p orbital along the axis of Vzz holds 0.97 electrons, and the two across it 1.92 each on average. These counts move charge from anions to cations, so they compare only between sites with like neighbours, and to about 0.03 electron. In our tests such counts followed large changes of a gradient, but not always those of about 10%.", "At C1, C2, C3, C4, C5, C6, C7, C8, C9, C10, C11, C12, C13, C14, H1, H2, H3, H4, H5, H6, N1, N2, S1, S2, S3, S4, S5, S6 and F, a coarser mesh of k-points may change the gradient by up to a quarter, or by 0.04 × 10²¹ V/m² where it is small.", "Where the asymmetry is near 1, Vzz's sign and axis say little.", "The remaining notes are on the crystal's structure and ground state.", "Its volume ends 5% smaller than in the measured structure from which it began. The calculation leaves out thermal and zero-point expansion.", "The magnetic order is undecided, since no order with opposed spins was tried. DFT often gives a metal weak moments that the real one lacks, so this one's may not be real.", "The ground state's Fermi level lies about 0.3 eV below a gap of about 1.2 eV, with 2 holes between them for every 60 atoms."]}, "run_times": {"this_property": ["r²SCAN+rVV10 single point with electric field gradients, 2 runs (60 atoms, spin-polarised): 5.8 min (72 k-points) and 7.4 min (140 k-points) on 16 vCPUs (Intel Xeon).", "r²SCAN+rVV10 single point (60 atoms, 128 k-points, spin-polarised): 15 min on 16 vCPUs (Intel Xeon).", "Together these used 7.5 vCPU-hours."]}}